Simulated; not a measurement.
{"material": "amorphous Ge₃₇Sb₂₇S₃₆", "family": "infrared chalcogenide glasses", "design": {"base": "S", "second": "Sb", "second_percent": 27, "third": "Ge", "third_percent": 37, "fourth": null, "fourth_percent": 0}, "nominal_atomic_percent": {"Ge": 37.0, "S": 36.0, "Sb": 27.0}, "method": "One cell of this glass, which learned potentials quenched from the melt and DFT then relaxed. One cell's values scatter about the glass's. The melts were cooled under a load, which was chosen to bring six trial glasses near their measured densities. So fast a quench leaves more disorder than a real glass has, and the composition may really crystallise or unmix. VASP then calculated the cells in r²SCAN+rVV10 at one k-point, without spin. A cell counts as relaxed if no force is over 0.15 eV/Å. A learned potential proposes how the ions follow a strain or a field, and directions in which it slides are pinned. That can leave one cell's modulus a fifth too high. The moduli are Voigt's averages, an upper bound. Neighbours are counted within 0.4 Å of the sum of their covalent radii but not across four-membered rings, and their means are over the atoms. The mean bond length averages each kind of bond's median. The formation energy is from the elements' crystals and molecules, whose runs had their own cutoff and k-meshes, with no correction. The electrons' responses are plain r²SCAN's. The spectrum is of independent electrons on a finer mesh, with the empty bands raised by HSE06's shift. Tauc's line is fitted where α is 100,000 to 400,000 per cm. The index is at 1550 nm, from that spectrum alone. The index leaves out the defects' absorption, below the Tauc gap or under 0.25 eV in r²SCAN. A nearly gapless cell's index can be a fifth from the others'.", "check_against_measurements": {"summary": "Against measurements on chalcogenide films and glasses, this method's mean error, and its root-mean-square error in a change, were: density 3% low and 4% (32 cases, and 1 with no value); Young's modulus 14% low and 20% (32 cases); index 7% high and 11% (18 cases); dielectric constant κ 4% high and 24% (8 cases, and 2 with no value); Tauc gap 22% low and 29% (27 cases). Over amorphous materials of all sorts, they were 1% high and 2% for 50 bond lengths, and 1% high and 13% for 53 coordination numbers. Between like materials the Tauc gap did no better than predicting no change. There were too few cases to judge dielectric constant κ. No formation energy or thermal conductivity was compared.", "properties": {"density": {"bar": "met", "least_change_taken_as_resolved": "10%"}, "Young's modulus": {"bar": "missed, with an error in a change of 20%, against a bar of 13% and 44% for predicting no change", "least_change_taken_as_resolved": "22%"}, "refractive index": {"bar": "missed, with an error in a change of 11%, against a bar of 3.5% and 22% for predicting no change", "least_change_taken_as_resolved": "13%"}, "mean bond length": {"bar": "missed, with an error in a change of 2.7% among films, against a bar of 2% and 22% for predicting no change", "least_change_taken_as_resolved": "4%"}, "mean coordination number": {"bar": "missed, with an error in a change of 13% (15% among films), against a bar of 10% and 69% for predicting no change", "least_change_taken_as_resolved": "17%"}}, "failed": {"Tauc gap, between like materials": "an error in a change of 29%, against a bar of 9% and 24% for predicting no change"}}, "atoms_in_the_cell": {"Ge": 38, "S": 37, "Sb": 28}, "density_g_per_cm3": 4.515, "youngs_modulus_gpa": 34.205, "mean_coordination": 3.087, "mean_bond_length_angstrom": 2.509, "formation_energy_ev_per_atom": -0.055, "bulk_modulus_gpa": 26.125, "shear_modulus_gpa": 13.343, "failures": [], "structure_from_the_learned_potential": {"cubic_cell_side_angstrom": 13.896, "positions_angstrom": {"Ge": [[10.506, 4.923, 13.001], [4.055, 4.42, 11.793], [1.261, 13.359, 4.016], [8.362, 11.685, 3.173], [12.932, 8.671, 2.568], [0.898, 5.383, 12.515], [4.655, 9.33, 8.316], [7.357, 8.105, 12.598], [3.322, 1.059, 12.286], [9.704, 11.548, 6.776], [6.072, 2.273, 8.506], [2.926, 12.792, 8.389], [9.111, 4.904, 5.291], [0.535, 7.604, 13.517], [4.936, 6.89, 2.313], [1.277, 8.742, 10.004], [12.706, 4.018, 12.407], [1.374, 7.875, 2.056], [4.97, 3.155, 5.22], [0.104, 1.442, 10.0], [5.06, 0.07, 9.123], [8.752, 1.371, 5.767], [11.361, 0.838, 5.489], [11.896, 7.791, 6.101], [1.195, 11.641, 2.281], [13.277, 11.973, 5.421], [10.257, 2.32, 2.214], [5.31, 6.871, 5.566], [10.638, 4.801, 1.603], [3.487, 10.847, 6.784], [12.866, 9.973, 7.065], [9.555, 11.046, 13.669], [6.606, 4.929, 4.903], [8.351, 3.209, 9.052], [8.511, 8.673, 7.828], [6.402, 12.342, 7.833], [11.964, 0.513, 12.919], [4.499, 13.051, 11.339]], "S": [[10.859, 12.429, 4.983], [8.097, 5.33, 9.809], [8.428, 9.997, 5.886], [6.124, 7.693, 7.531], [2.831, 11.791, 10.434], [9.595, 3.148, 7.175], [0.614, 3.104, 5.099], [7.273, 13.728, 3.297], [11.038, 10.646, 8.3], [13.076, 2.266, 13.745], [4.969, 4.192, 8.573], [12.789, 5.205, 2.299], [8.576, 13.033, 8.001], [6.298, 1.588, 6.328], [13.695, 7.171, 9.557], [3.371, 7.951, 9.604], [13.04, 10.903, 2.892], [10.046, 12.195, 1.619], [5.058, 2.449, 12.543], [12.785, 12.826, 0.364], [13.416, 6.158, 5.96], [6.275, 10.555, 9.302], [1.249, 9.336, 12.192], [2.625, 4.602, 13.711], [2.43, 0.574, 0.418], [1.927, 2.323, 11.046], [12.852, 13.557, 7.22], [8.722, 2.832, 3.908], [10.062, 6.945, 7.087], [9.617, 2.076, 10.476], [11.214, 8.363, 4.028], [6.785, 10.516, 1.847], [5.73, 8.318, 3.916], [12.016, 1.253, 3.216], [12.76, 13.716, 10.898], [5.517, 9.398, 12.543], [0.532, 10.424, 8.697]], "Sb": [[6.449, 0.89, 1.257], [5.546, 11.657, 5.334], [6.265, 5.694, 13.001], [11.558, 10.094, 12.277], [3.064, 3.714, 7.038], [2.708, 6.598, 5.891], [1.207, 12.424, 13.615], [9.248, 8.902, 10.832], [8.064, 12.518, 12.077], [8.59, 3.111, 12.48], [12.644, 3.692, 9.736], [4.069, 1.767, 3.104], [1.269, 5.163, 9.841], [9.318, 0.76, 0.058], [8.46, 8.959, 0.998], [12.411, 4.351, 4.609], [6.672, 4.876, 2.138], [2.607, 5.719, 3.137], [4.198, 7.586, 13.661], [3.036, 9.867, 2.797], [1.05, 1.977, 2.919], [8.945, 6.455, 2.86], [11.835, 7.936, 0.209], [1.806, 9.485, 5.328], [3.617, 13.809, 5.224], [1.116, 0.775, 7.624], [10.294, 6.214, 10.569], [5.758, 12.229, 13.698]]}}, "structure_relaxed_by_dft": {"cubic_cell_side_angstrom": 13.933, "positions_angstrom": {"Ge": [[10.457, 4.919, 13.064], [4.072, 4.463, 11.769], [1.365, 13.339, 4.013], [8.521, 11.559, 3.278], [12.973, 8.723, 2.612], [0.898, 5.415, 12.522], [4.528, 9.448, 8.328], [7.258, 8.217, 12.594], [3.356, 1.13, 12.202], [9.637, 11.531, 6.824], [6.155, 2.316, 8.557], [2.854, 12.922, 8.37], [9.329, 5.206, 5.435], [0.491, 7.649, 13.525], [4.978, 6.833, 2.363], [1.206, 8.841, 10.038], [12.7, 4.085, 12.429], [1.38, 7.883, 2.017], [5.272, 3.134, 5.183], [0.132, 1.531, 9.922], [5.018, 0.134, 9.106], [8.956, 1.424, 5.851], [11.535, 0.567, 5.694], [11.885, 7.71, 6.244], [1.309, 11.717, 2.152], [0.002, 11.466, 5.229], [10.417, 2.234, 2.262], [5.288, 6.81, 5.609], [10.596, 4.837, 1.625], [3.422, 10.99, 6.768], [12.813, 9.945, 7.1], [9.504, 11.027, 13.823], [6.835, 5.01, 4.986], [8.433, 3.308, 9.063], [8.178, 8.763, 7.963], [6.382, 12.465, 7.802], [12.024, 0.507, 12.785], [4.529, 13.108, 11.336]], "S": [[10.699, 12.378, 5.063], [8.062, 5.4, 9.868], [8.245, 10.024, 5.984], [5.932, 7.723, 7.612], [2.807, 11.904, 10.415], [9.664, 3.388, 7.173], [0.561, 3.06, 5.012], [7.457, 13.637, 3.594], [10.997, 10.599, 8.334], [13.098, 2.27, 13.69], [5.063, 4.262, 8.449], [12.76, 5.289, 2.344], [8.56, 13.014, 8.125], [6.455, 1.562, 6.38], [13.672, 7.227, 9.672], [3.304, 8.068, 9.648], [13.168, 11.008, 2.96], [10.155, 12.16, 1.691], [5.101, 2.49, 12.552], [12.853, 12.891, 0.267], [13.332, 5.985, 6.11], [6.285, 10.603, 9.228], [1.265, 9.403, 12.253], [2.664, 4.697, 13.716], [2.367, 0.721, 0.263], [2.038, 2.408, 10.857], [13.047, 13.374, 7.101], [8.997, 2.783, 3.947], [9.847, 6.946, 7.013], [9.691, 2.115, 10.469], [11.316, 8.446, 4.147], [6.682, 10.647, 1.876], [5.63, 8.32, 3.979], [12.11, 0.846, 3.276], [13.005, 13.731, 10.841], [5.39, 9.511, 12.581], [0.441, 10.514, 8.763]], "Sb": [[6.574, 0.737, 1.589], [5.503, 11.744, 5.31], [6.286, 5.756, 12.99], [11.506, 10.207, 12.327], [3.238, 3.549, 6.91], [2.687, 6.292, 5.918], [1.243, 12.55, 13.517], [9.235, 8.955, 10.893], [7.955, 12.62, 12.288], [8.569, 3.024, 12.488], [12.684, 3.777, 9.737], [4.278, 1.922, 3.004], [1.276, 5.221, 9.833], [9.449, 0.69, 13.913], [8.267, 8.967, 1.017], [12.324, 4.326, 4.619], [6.827, 4.907, 2.258], [2.569, 5.641, 3.06], [4.185, 7.59, 13.762], [3.057, 9.861, 2.697], [0.545, 1.759, 2.927], [9.058, 6.59, 2.896], [11.843, 8.049, 0.206], [1.89, 9.451, 5.296], [3.676, 0.083, 5.125], [1.054, 0.861, 7.522], [10.248, 6.279, 10.667], [5.623, 12.218, 13.915]]}}, "run_times": ["melt and quench on a learned NEP in LAMMPS, and an anneal on PET-MAD-S 1.6, 6 runs (97 to 103 atoms): 1,452 to 1,551 s each on 4 vCPUs (AMD EPYC).", "r²SCAN+rVV10 relaxation in VASP, 6 runs (97 to 103 atoms): 533 to 1,646 s each on 16 vCPUs (AMD EPYC, Intel Xeon).", "r²SCAN response to a field in VASP, 3 runs (97 to 103 atoms): 1,510 to 6,209 s each on 16 vCPUs (AMD EPYC, Intel Xeon).", "r²SCAN+rVV10 elastic constants in VASP, 6 runs (97 to 103 atoms): 759 to 1,721 s each on 16 vCPUs (AMD EPYC, Intel Xeon).", "HSE06 levels in VASP, 4 runs (97 to 103 atoms): 152 to 240 s each on 16 vCPUs (AMD EPYC, Intel Xeon).", "r²SCAN optical spectrum in VASP, 4 runs (97 to 103 atoms): 553 to 773 s each on 16 vCPUs (AMD EPYC).", "r²SCAN+rVV10 force constants in VASP, 2 runs (97 to 103 atoms): 364 to 569 s each on 16 vCPUs (AMD EPYC, Intel Xeon).", "r²SCAN response to a field in VASP, with no result: 98 s on 16 vCPUs (AMD EPYC)."]}